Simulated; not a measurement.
{"formula": "SrCaLaBiO6", "space_group": "Pc", "property": "Seebeck coefficient against doping and temperature", "of": {"carriers": "electrons"}, "method": {"name": "Boltzmann equation at a constant relaxation time, on HSE06's bands with spin–orbit coupling, as our own script fitted them to its levels and r²SCAN's", "program": "The DFT code and BoltzTraP2 26.3.1", "known_error": "In our only tests with gaps over 1 eV in r²SCAN, on three oxides and TiCoSb, whose gaps reach 2.2 eV, it fell short of all 14 measured coefficients, typically by a third."}, "notes": ["BoltzTraP2 interpolated the bands from 122 k-points that symmetry leaves distinct, and misses further points near the edges by about 2 meV.", "Each mass is that of one parabolic band with as many electrons and the same conductivity or Seebeck coefficient.", "The values without an axis are for grains of all orientations side by side. In so low a symmetry the axes are the conductivity's principal ones, which are found anew at each doping and temperature.", "While one sign of carrier conducts, the coefficient depends on how the relaxation time changes with energy, and not on its length. The second set of values has scattering in proportion to the density of states, which in doped crystals missed measurements by more, nearly always falling short, and sometimes had the wrong sign.", "Doping only moves the Fermi level in the static crystal's bands, which is crude at 10²¹ per cm³. Phonon drag and polarons are left out, and whether the crystal can be so doped or so heated isn't calculated.", "The remaining notes are on the crystal's structure and ground state.", "The gap in r²SCAN is typically 20 to 30% too narrow, by our tests."], "structure": {"cell": {"a": 5.848, "b": 6.068, "c": 10.244, "beta": 124.91}, "sites": [["Sr", "2a", 0, 0.2026, 0], ["Ca", "2a", 0.2636, 0.2455, 0.7499], ["La", "2a", 0.5267, 0.3075, 0.497], ["Bi", "2a", 0.7635, 0.2472, 0.2504], ["O", "2a", 0.1213, 0.2057, 0.4868], ["O", "2a", 0.4259, 0.301, 0.013], ["O", "2a", 0.5271, 0.0657, 0.3085], ["O", "2a", 0.632, 0.474, 0.8147], ["O", "2a", 0.8737, 0.0463, 0.6877], ["O", "2a", 0.9993, 0.4439, 0.201]], "relaxed_in": "r²SCAN", "starting_structure": "a calculated one from the Materials Project"}, "values": {"net_doping_per_cm3": [1e+18, 1e+19, 1e+20, 1e+21], "seebeck_coefficient_microvolt_per_K": {"300 K": [-460, -267, -114, -50], "600 K": [-586, -391, -213, -96], "900 K": [-670, -473, -283, -129]}, "seebeck_coefficient_with_scattering_by_density_of_states_microvolt_per_K": {"300 K": [-397, -206, -47, 6], "600 K": [-492, -295, -113, 0], "900 K": [-562, -365, -174, -25]}, "seebeck_coefficient_by_axis_microvolt_per_K": {"best conducting": {"300 K": [-462, -269, -119, -57], "600 K": [-595, -399, -223, -100], "900 K": [-678, -481, -291, -132]}, "second": {"300 K": [-460, -268, -114, -49], "600 K": [-584, -388, -210, -92], "900 K": [-665, -468, -278, -124]}, "third": {"300 K": [-458, -264, -110, -38], "600 K": [-577, -381, -203, -92], "900 K": [-661, -464, -275, -129]}}, "conductivity_over_relaxation_time_1e18_per_ohm_m_s": {"300 K": [0.035, 0.35, 3.1, 20], "600 K": [0.028, 0.28, 2.6, 17], "900 K": [0.021, 0.21, 2.0, 14]}, "conductivity_over_relaxation_time_by_axis_1e18_per_ohm_m_s": {"best conducting": {"300 K": [0.042, 0.41, 3.8, 28], "600 K": [0.035, 0.35, 3.3, 24], "900 K": [0.027, 0.27, 2.6, 20]}, "second": {"300 K": [0.033, 0.32, 2.9, 18], "600 K": [0.026, 0.26, 2.4, 15], "900 K": [0.019, 0.19, 1.8, 13]}, "third": {"300 K": [0.03, 0.3, 2.6, 14], "600 K": [0.023, 0.23, 2.1, 12], "900 K": [0.017, 0.16, 1.5, 11]}}, "fermi_level_above_the_conduction_band_bottom_eV": {"300 K": [-0.07, -0.01, 0.09, 0.26], "600 K": [-0.21, -0.09, 0.04, 0.23], "900 K": [-0.4, -0.22, -0.03, 0.19]}, "conductivity_mass_in_electron_masses": {"300 K": [0.81, 0.82, 0.91, 1.4], "600 K": [1.0, 1.0, 1.1, 1.6], "900 K": [1.3, 1.4, 1.4, 2.0]}, "seebeck_mass_in_electron_masses": {"300 K": [0.77, 0.78, 0.92, 1.7], "600 K": [1.0, 1.0, 1.2, 1.7], "900 K": [1.3, 1.3, 1.4, 1.6]}, "highest_power_factor_over_relaxation_time_1e10_W_per_m_K2_s": {"300 K": 5.3, "600 K": 16, "900 K": 24}, "doping_at_that_power_factor_per_cm3": {"300 K": 5e+20, "600 K": 6e+20, "900 K": 7e+20}, "seebeck_coefficient_at_that_power_factor_microvolt_per_K": {"300 K": -68, "600 K": -115, "900 K": -154}, "with_a_coefficient_of_at_least_100_microvolt_per_K": {"highest_power_factor_over_relaxation_time_1e10_W_per_m_K2_s": {"300 K": 4.4}, "doping_at_that_power_factor_per_cm3": {"300 K": 1e+20}, "seebeck_coefficient_at_that_power_factor_microvolt_per_K": {"300 K": -100}}, "gap_of_these_bands_eV": 3.96}, "ground_state": {"method": "r²SCAN", "program": "dft", "energy_above_hull_meV_per_atom": 0, "magnetic_order": "none"}, "notes_on_the_results": {"notes": ["The bands are r²SCAN's, corrected by a fit to HSE06's own levels at 38 k-points. Near the edges the fit misses a point that is left out of it by about 6 meV, on average.", "The bands have a gap of 3.96 eV, against a gap of 2.95 eV in r²SCAN with spin–orbit coupling. HSE06 places f bands only roughly, so these results would be unreliable if the narrow f bands of La lay near a band edge, which this calculation doesn't tell.", "Within 0.3 eV of their bottom, the conduction bands have minima at Γ (one valley) and at Γ (one valley, 0.13 eV higher). Near the valence band's top the fit misses one of HSE06's own levels by 27 meV.", "The highest power factor is sought among the dopings of 10¹⁷ to 10²¹ per cm³ that give the coefficient the carriers' own sign, and leave the Fermi level within 0.5 eV of the gap. At 300 K its coefficient is under 100 μV/K in size, so the carriers' own conduction of heat would leave a poor thermoelectric."]}, "run_times": {"this_property": ["r²SCAN+SOC single point with band energies, 6 runs (20 atoms, 36 k-points): from 13 s (bands at 9 k-points) to 83 s (bands at 56 k-points) on 16 vCPUs, summing to 4.3 min.", "Gaussian-process model of a hybrid's correction to the bands, 3 runs: 1 to 2 s each on 4 vCPUs (AMD EPYC), summing to 4 s.", "HSE06+SOC single point with band energies, 3 runs (20 atoms, 18 k-points, light settings): from 3.3 min (bands at 9 k-points) to 4.5 min (bands at 12 k-points) on 32 vCPUs (Intel Xeon), summing to 12 min.", "BoltzTraP2, band interpolation and Boltzmann transport (20 atoms, 44 bands, 122 irreducible k-points): 12 s on 4 vCPUs (AMD EPYC).", "BoltzTraP2, band interpolation and search for valleys (20 atoms, 44 bands, 122 irreducible k-points): 4 s on 4 vCPUs (AMD EPYC).", "Together these used 7.4 vCPU-hours."]}}